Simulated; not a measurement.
{"material": "amorphous Y₂O₃", "defect": "Lu in place of Y", "method": "These results are calculated by density functional theory, in the hybrid HSE06 unless a key names another functional. The film is modelled by 6 periodic cells, with no surface, which were chosen from 12 for a low energy and a wide gap. First the learned potential PET-MAD-S 1.6 quenched them from the melt at about 600 K/ps, with springs to keep hot anions from pairing. r²SCAN then aged each by keeping whichever of over 100 local disturbances lowered it, and r²SCAN+rVV10 relaxed it to zero stress. Plain r²SCAN then relaxed its atoms once more. Each site is a random Y atom of a cell. The film only relaxes about the defect, and isn't melted or annealed with it, so an impurity that was there during growth may be bonded otherwise. Our plane-wave PAW DFT code relaxed each charge at fixed volume and spin, first in r²SCAN (500 eV) from distorted starts and from the neighbouring charges' structures, and then in HSE06 (450 eV) from the best of those, at the k-point (¼, ¼, ¼), with Γ too for the band edges. Spin–orbit coupling and zero-point motion are left out. Charged cells have Kumagai and Oba's correction, and vertical levels that of Gake et al., both in our own code, with the film's dielectric constants from perturbation theory in r²SCAN, at Γ in one to three of its cells.", "known_error": "In our tests, mostly on vacancies, H and main-group guests in oxides and nitrides, a site's thermodynamic level in HSE06 moved by 0.05 eV in VASP at the same structures (root mean square), by 0.2 in a cell four times as large, and by 0.2 with 60% more starts, which moved a mean of six sites by 0.1. Most hardly moved, and a few by 1 eV or more. Those starts moved HSE06's vertical levels by 0.4 eV, and formation energies in both HSE06 and r²SCAN by 0.2, apart from two sites in Si₃N₄. Where we compared them, HSE06's gaps of such cells lay from about 1.5 eV under measured ones (SiO₂ and AlN) to about 1 over (Nb₂O₅), so whether a level near an edge is in a real film's gap isn't settled.", "check_against_measurements": "In HSE06, eleven vertical levels in amorphous oxides were 0.9 eV from measured absorption, photoemission and detrapping energies (root mean square), which misses our bar of 0.6, though an absorption also has the attraction that these leave out. The error in a change was 1.2 eV, against 2.1 for predicting none. HSE06's thermodynamic levels in two silicate glasses failed against redox potentials in melts: under 80% of pairs were in order, and changes were worse than predicting none. A melt compensates each charge and these cells don't, and the errors follow the defect's charge, by about 1 eV for each unit.", "definitions": "A level is the Fermi level at which two relaxed charges are equal in energy, whatever barrier lies between them. A vertical level keeps the atoms of its first charge, and has no attraction between electron and hole. Each method's edges are its own highest filled and lowest empty levels of the same cell with nothing added. They can be tail states, and they and the film's own traps can lie on the miscoordinated atoms that a fast quench leaves. U is the level at which a charge gains an electron less that at which it loses one. It is given only at sites where every carrier is on or beside the defect, and the spin on the Lu changes in both steps with no bond between anions made or broken, so its mean needn't be the difference of the mean levels. A carrier counts as spread if under about half of it lies in a sphere of 15 atoms' volume. So small a cell can't hold a shallow, hydrogen-like state. A state with no unpaired electron is spin-restricted. Each method has its own state of each charge, which is the lowest that it found, except that one with a spread carrier has to be 0.7 eV lower to count, and one with a carrier trapped elsewhere 0.5 eV. Charges that weren't tried can be lower, as the film itself can trap further carriers. A bond is any contact within 0.45 Å of the covalent radii's sum that no third atom bridges at over 80°. Formation energies have the Fermi level at the method's own valence edge, and exchange atoms with hcp Lu and hcp Y. They leave out what the glass itself gained, where undoing the defect shows a gain. If the Lu held all the change, its formal valence would be the charge plus 3. An atom's spin or share is that in its Voronoi cell.", "charges_tried": ["+1", "0", "−1"], "site": "5 of 6", "place_angstrom": [2.11, 0.73, 1.7], "bonds_of_the_Y_that_was_there_in_r2scan": "O at 2.20, O at 2.22, O at 2.24, O at 2.27, O at 2.35, O at 2.46 Å", "the_host_cells_atoms_by_number_of_bonds_in_r2scan": {"O": {"3": 5, "4": 52, "5": 5, "6": 1}, "Y": {"5": 7, "6": 26, "7": 9}}, "structure_before_relaxing_made_from_the_r2scan_host": {"lattice_angstrom": [[11.606, -0.071, -0.115], [-0.07, 11.748, 0.019], [-0.113, 0.019, 11.492]], "positions_angstrom": {"O1": [10.02, 11.46, 0.29], "O2": [5.83, 6.68, 4.53], "O3": [5.12, 6.99, 0.14], "O4": [5.86, 2.16, 5.34], "O5": [7.75, 8.79, 0.05], "O6": [5.95, 8.96, 6.65], "O7": [10.16, 11.5, 8.87], "O8": [7.33, 9.49, 8.81], "O9": [3.07, 3.75, 8.38], "O10": [5.1, 6.6, 9.06], "O11": [9.35, 2.87, 2.49], "O12": [8.07, 8.99, 4.51], "O13": [7.64, 5.45, 11.16], "O14": [9.3, 3.18, 8.11], "O15": [1.24, 4.76, 2.59], "O16": [7.51, 0.63, 9.1], "O17": [7.93, 6.79, 2.24], "O18": [1.16, 11.25, 11.47], "O19": [6.03, 9.17, 2.44], "O20": [0.23, 3.73, 6.17], "O21": [3.71, 4.1, 11.32], "O22": [0.75, 6.33, 7.71], "O23": [4.55, 1.02, 8.85], "O24": [3.56, 6.6, 2.32], "O25": [1.36, 7.39, 4.32], "O26": [1.28, 2.33, 0.4], "O27": [5.48, 4.69, 6.63], "O28": [10.47, 6.17, 4.54], "O29": [8.05, 6.95, 6.63], "O30": [3.5, 7.1, 6.79], "O31": [1.9, 6.81, 10.3], "O32": [2.93, 2.12, 5.91], "O33": [4.46, 9.83, 8.83], "O34": [0.55, 2.98, 9.22], "O35": [1.55, 0.53, 8.9], "O36": [5.76, 4.65, 2.21], "O37": [11.71, 2.28, 3.41], "O38": [7.71, 11.38, 6.36], "O39": [3.32, 11.13, 2.91], "O40": [9.93, 2.49, 11.21], "O41": [8.01, 4.54, 4.17], "O42": [1.34, 8.44, 1.75], "O43": [7.36, 2.76, 0.34], "O44": [10.38, 8.77, 10.64], "O45": [3.64, 4.59, 4.29], "O46": [10.52, 8.72, 7.36], "O47": [6.99, 11.58, 0.38], "O48": [9.33, 1.84, 5.33], "O49": [1.23, 9.65, 5.9], "O50": [4.47, 11.13, 6.07], "O51": [4.02, 9.57, 11.51], "O52": [10.23, 5.37, 1.35], "O53": [5.89, 11.7, 3.49], "O54": [3.1, 2.28, 2.96], "O55": [11.45, 0.51, 6.31], "O56": [3.75, 8.88, 4.64], "O57": [10.14, 8.36, 1.98], "O58": [1.7, 9.36, 8.74], "O59": [6.21, 3.4, 9.33], "O60": [-1.37, 5.92, 9.82], "O61": [0.49, 11.15, 2.89], "O62": [3.98, 0.79, 0.1], "O63": [8.89, 11.62, 3.09], "Y64": [11.05, 4.48, 8.16], "Y65": [1.29, 2.04, 7.31], "Y66": [5.9, 6.76, 6.98], "Y67": [10.87, 0.44, 4.15], "Y68": [3.0, 7.7, 0.5], "Y69": [3.5, 4.34, 1.99], "Y70": [5.75, 9.66, 4.62], "Y71": [9.14, 1.1, 7.5], "Y72": [5.92, 11.11, 7.82], "Y73": [2.93, 10.94, 10.0], "Y74": [8.73, 1.19, 1.16], "Y75": [2.66, 2.59, 10.25], "Y76": [5.09, 10.95, 1.5], "Y77": [8.31, 9.07, 6.86], "Y78": [11.31, 3.44, 1.38], "Y79": [1.81, 3.44, 4.46], "Y80": [5.71, 8.55, 10.22], "Y81": [5.97, 1.46, 10.52], "Y82": [1.9, 9.57, 3.72], "Y83": [8.55, 10.51, 10.28], "Y84": [10.03, 3.69, 4.56], "Y85": [9.22, 7.06, 0.11], "Y86": [4.16, 0.9, 4.5], "Y87": [3.44, 6.72, 4.57], "Y88": [11.41, 0.99, 10.36], "Y89": [11.44, 9.84, 0.88], "Y90": [5.53, 5.09, 10.64], "Y91": [0.03, 6.72, 2.7], "Y92": [8.31, 6.74, 4.47], "Y93": [8.25, 9.46, 2.32], "Y94": [2.88, 5.96, 8.52], "Y95": [5.84, 4.29, 4.56], "Y96": [0.21, 10.6, 7.73], "Y97": [4.86, 2.85, 7.46], "Y98": [8.44, 3.7, 10.05], "Y99": [0.1, 7.53, 6.05], "Y100": [5.78, 7.0, 2.2], "Y101": [7.98, 4.49, 1.81], "Y102": [7.55, 0.89, 4.58], "Y103": [3.33, 9.3, 6.91], "Y104": [0.04, 7.68, 9.42], "Lu105": [2.11, 0.73, 1.7]}}, "gap_in_hse06_ev": 5.01, "gap_in_r2scan_ev": 3.98, "levels": [{"charges": "+1/0", "above_valence_edge_in_hse06_ev": 0.21, "below_conduction_edge_in_hse06_ev": 4.8, "above_valence_edge_in_r2scan_ev": -0.02, "notes_on_hse06": ["Here the spin changes on the atoms beside the Lu, and hardly on the Lu itself."]}, {"charges": "0/−1", "above_valence_edge_in_hse06_ev": 4.62, "below_conduction_edge_in_hse06_ev": 0.39, "above_valence_edge_in_r2scan_ev": 3.79, "notes_on_hse06": ["Here a carrier lies mainly on the film's atoms beyond the defect's first neighbours at charge −1, in a trap that the film has anyway or that the defect made."]}], "vertical_levels": [{"from_charge": "+1", "to_charge": "0", "above_valence_edge_in_hse06_ev": 1.59, "below_conduction_edge_in_hse06_ev": 3.42}], "states_in_hse06": [{"charge": "+1", "unpaired_electrons": 1, "carriers": "on or beside the defect", "lowest_of_the_charges_tried_at_fermi_levels": "below 0.21 eV", "formation_energy_in_r2scan_ev": 0.04, "correction_included_in_hse06_ev": 0.16, "bonds_of_the_added_Lu": "O at 2.14, O at 2.21, O at 2.25, O at 2.25, O at 2.28, O at 2.36 Å", "atoms_with_most_spin": [{"atom": "O39", "spin": 0.61, "from_the_added_atom_angstrom": 2.3, "bonds": "Lu at 2.28, Y at 2.38, Y at 2.39, Y at 2.41 Å"}, {"atom": "O53", "spin": 0.29, "from_the_added_atom_angstrom": 4.1, "bonds": "Y at 2.25, Y at 2.30, Y at 2.30, Y at 2.34 Å"}], "other_minima": [{"uncorrected_energy_over_this_in_hse06_ev": -0.4, "unpaired_electrons": 1, "carriers": "some trapped elsewhere in the film"}, {"uncorrected_energy_over_this_in_hse06_ev": -0.29, "unpaired_electrons": 1, "carriers": "some trapped elsewhere in the film"}, {"uncorrected_energy_over_this_in_hse06_ev": 0.28, "unpaired_electrons": 1}], "unpaired_electrons_tried_in_either_method": [1], "starts": {"HSE06": 4, "r²SCAN": 9}, "largest_force_ev_per_angstrom": 0.024, "relaxed_positions_of_atoms_that_moved_over_0.15_angstrom": {"O9": [3.52, 4.15, 8.77], "O10": [5.12, 6.74, 9.01], "O14": [9.43, 3.1, 8.19], "O21": [4.02, 3.8, 11.49], "O23": [4.35, 1.3, 9.02], "O32": [2.91, 2.25, 6.05], "O34": [0.79, 2.99, 9.14], "O35": [1.46, 0.42, 8.85], "O53": [5.69, 11.67, 3.5], "O55": [11.43, 0.4, 6.21], "O59": [6.4, 3.41, 9.29], "O61": [0.65, 11.23, 2.89], "O62": [3.99, 0.68, 0.19], "Y65": [1.19, 1.9, 7.25], "Y86": [4.11, 1.02, 4.65], "Y90": [5.47, 5.07, 10.48], "Y94": [2.88, 6.18, 8.56], "Y97": [4.93, 2.98, 7.57], "Lu105": [2.24, 0.77, 1.61]}}, {"charge": "0", "unpaired_electrons": 0, "lowest_of_the_charges_tried_at_fermi_levels": "above 0.21 eV and below 4.62 eV", "formation_energy_in_r2scan_ev": 0.01, "bonds_of_the_added_Lu": "O at 2.16, O at 2.20, O at 2.21, O at 2.23, O at 2.35, O at 2.37 Å", "unpaired_electrons_tried_in_either_method": [0], "starts": {"HSE06": 2, "r²SCAN": 8}, "largest_force_ev_per_angstrom": 0.013}, {"charge": "−1", "unpaired_electrons": 1, "carriers": "some trapped elsewhere in the film", "lowest_of_the_charges_tried_at_fermi_levels": "above 4.62 eV", "formation_energy_in_r2scan_ev": 3.81, "correction_included_in_hse06_ev": 0.04, "bonds_of_the_added_Lu": "O at 2.16, O at 2.20, O at 2.21, O at 2.23, O at 2.29, O at 2.40 Å", "atoms_with_most_spin": [{"atom": "Y99", "spin": 0.15, "from_the_added_atom_angstrom": 6.8, "bonds": "O at 2.15, O at 2.21, O at 2.25, O at 2.30, O at 2.40 Å"}, {"atom": "Y67", "spin": 0.15, "from_the_added_atom_angstrom": 3.9, "bonds": "O at 2.21, O at 2.21, O at 2.23, O at 2.29, O at 2.40 Å"}], "other_minima": [{"uncorrected_energy_over_this_in_hse06_ev": 0.08, "unpaired_electrons": 1}], "unpaired_electrons_tried_in_either_method": [1], "starts": {"HSE06": 3, "r²SCAN": 8}, "largest_force_ev_per_angstrom": 0.011, "relaxed_positions_of_atoms_that_moved_over_0.15_angstrom": {"O12": [7.92, 8.96, 4.45], "O46": [10.55, 8.69, 7.51]}}]}